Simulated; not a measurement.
{"formula": "ZrMn6Ga2Sn4", "space_group": "P6/mmm", "property": "altermagnetism and spin splitting", "method": {"name": "r²SCAN", "program": "dft", "known_error": "Its classing of a given order agreed with a second analysis for all 137 antiferromagnets in our tests, so it is as sure as the calculated order and structure."}, "notes": ["The values leave out spin–orbit coupling.", "The remaining notes are on the crystal's structure and ground state.", "r²SCAN puts grey tin, the reference for Sn, about 0.1 eV per atom too far below white tin, the metal (against the real difference in Mehl et al., arXiv:2010.07168). So a metal's formation energy can be about 0.1 eV too high for each Sn atom, as our fit to measured intermetallics also finds, with a wide scatter. That changes its energy above the hull only where elemental Sn is a competing phase.", "r²SCAN can give a metal moments that are too large, or that the real one lacks, and can choose the wrong order.", "r²SCAN's large moments on Mn made several metals' volumes over 5% too large in our tests."], "caution": "The crystal's structure or ground state is in some doubt; see the notes after the results.", "structure": {"cell": {"a": 5.509, "c": 8.884}, "sites": [["Zr", "1a", 0, 0, 0], ["Mn", "6i", 0.5, 0, 0.2562], ["Ga", "2d", "1/3", "2/3", 0.5], ["Sn", "2c", "1/3", "2/3", 0], ["Sn", "2e", 0, 0, 0.3354]], "relaxed_in": "r²SCAN", "starting_structure": "a calculated one from the Materials Project"}, "values": {"is_altermagnet": false, "largest_spin_moment_within_a_sphere_μB": 3.63, "best_other_order_less_best_altermagnet_meV_per_magnetic_atom": -81}, "ground_state": {"method": "r²SCAN", "program": "dft", "energy_above_hull_meV_per_atom": 50, "magnetic_order": "antiferromagnetic"}, "notes_on_the_results": {"notes": ["In the calculated order, spins are parallel out to 4.33 Å, and opposed in all of the Mn–Mn pairs at 4.55 Å and in none at 4.77 Å. The real crystal's pattern can be another.", "It isn't an altermagnet, since a translation takes one spin's atoms to the other's, which makes the two spins' bands the same at every k-point. Of the orders that were searched, the best altermagnet lies 81 meV per Mn higher. That compares the best order of each sort on the structure and k-points of the search's rougher runs, and so leaves out what each gains by relaxing.", "The remaining notes are on the crystal's structure and ground state.", "Learned potentials relaxed some other structures of this formula and put them higher, and DFT didn't calculate them, so one may still be lower."]}}